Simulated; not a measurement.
{"formula": "CuZn2WO6", "space_group": "P1", "property": "magnetic ground state among collinear orders", "method": {"name": "r²SCAN+U (U = 3 eV on Cu and 3 eV on W)", "program": "dft", "known_error": "It can choose the wrong order, or give one to a crystal that really has none, and on three antiferromagnets of divalent Cu in our tests, r²SCAN with a U made the strongest coupling 1.3 to 1.9 times the measured one. Its competing phases and elements may have used any of our builds. Put on one zero, their energies agreed within 0.13 meV per atom in nine of ten, but about one magnetic run in fifty ended in another state."}, "notes": ["The moments are spins alone, and a site's is that within a sphere whose radius is about 0.4 of its atom's shortest bond.", "A label such as O1 counts that element's sites, in the structure's order.", "The values with spin–orbit coupling rest on a further run, with no atom moved and the spins started along c. All the others leave it out.", "In our tests on ten oxides and oxychlorides of divalent Cu, the gap in r²SCAN with a U missed measured ones by 0.4 eV on average, and was from 1.0 too narrow to 0.4 too wide."], "caution": "Some of these results are doubtful; see the notes after them.", "structure": {"cell": {"a": 4.943, "b": 5.342, "c": 5.318, "alpha": 63.91, "beta": 63.51, "gamma": 89.91}, "sites": [["Cu", "1a", 0, 0, 0], ["Zn", "1a", 0.2033, 0.6926, 0.5346], ["Zn", "1a", 0.75, 0.1418, 0.554], ["W", "1a", 0.4928, 0.497, 0.0029], ["O", "1a", 0.145, 0.2449, 0.1272], ["O", "1a", 0.2508, 0.7477, 0.1341], ["O", "1a", 0.4878, 0.3345, 0.3901], ["O", "1a", 0.5595, 0.7538, 0.5774], ["O", "1a", 0.7942, 0.3035, 0.825], ["O", "1a", 0.8842, 0.8109, 0.8151]], "relaxed_in": "r²SCAN+U (U = 3 eV on Cu and 3 eV on W)", "starting_structure": "a calculated one from the Materials Project"}, "values": {"magnetic_order": "antiferromagnetic", "kind_of_order_is_decided_in_this_method": true, "net_moment_μB_per_formula_unit": 0.0, "site_moments_μB": {"Cu": [0.7, -0.7], "O1": [0.04, -0.04], "O2": [0.06, -0.06], "O5": [0.05, -0.05], "O6": [0.07, -0.07]}, "with_spin_orbit": {"sizes_of_spin_moments_μB": {"Cu": 0.7}}, "without_it_on_the_same_k_points": {"sizes_of_spin_moments_μB": {"Cu": 0.7}}, "list_of_orders": [{"order": "the ground state's order (spins opposed in all of the Cu–Cu pairs at 4.94 Å, none at 5.32 Å and none at 5.34 Å)", "energy_meV_per_magnetic_atom": -2.3}, {"order": "spins opposed in all of the Cu–Cu pairs at 4.94 Å, all at 5.32 Å and none at 5.34 Å", "energy_meV_per_magnetic_atom": -2.2}, {"order": "spins opposed in none of the Cu–Cu pairs at 4.94 Å, all at 5.32 Å and all at 5.34 Å", "energy_meV_per_magnetic_atom": -1.3}, {"order": "spins opposed in none of the Cu–Cu pairs at 4.94 Å, none at 5.32 Å and all at 5.34 Å", "energy_meV_per_magnetic_atom": -1.2}, {"order": "parallel spins", "energy_meV_per_magnetic_atom": 0}]}, "ground_state": {"method": "r²SCAN+U", "program": "dft", "energy_above_hull_meV_per_atom": 78}, "notes_on_the_results": {"notes": ["By their coarse meshes of k-points, the list's energies can be several meV off.", "Spins are opposed in all of the Cu–Cu pairs at 4.94 Å and in none at 5.32 Å. The spins form alternating (100) layers, 4.3 Å apart.", "This is the lowest state found from nine collinear starts. The list's distances and energies, per Cu, are from rougher runs with fewer k-points, on the structure relaxed from parallel spins. With the full k-points, and relaxed only where that promised a gain, this state lies 2.3 meV per Cu below parallel spins. Relaxing this order promised next to no gain, so its structure is the one to which the parallel start relaxed. The list leaves out further states, from +0.1 up.", "The electrons with a U may settle in several states, and this is the lowest that a search found in this cell."]}}